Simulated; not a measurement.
{"formula": "Bi7Ta3O18", "space_group": "P1", "property": "point defect", "of": {"defect": "F on O's site", "site": ["O", "1a", 0.316, 0.4717, 0.9347]}, "method": {"name": "r²SCAN supercell at one k-point, searched from several starting structures in PBEsol, corrected for its size, and set against HSE06's band edges", "program": "VASP 6.6.1, with our DFT code for the band edges and the permittivity, and pydefect 0.10.1 for the correction", "known_error": "Twenty donors' levels were 0.15 eV from measured ones on average, but the seven deeper than 0.1 eV were 0.4 off and the worst 1.4; formation energies were 0.5 eV off for Schottky and Frenkel pairs, nearly all in halides, and a like calculation of neutral oxygen vacancies was 0.8 eV off."}, "notes": ["The remaining notes are on the crystal's structure and ground state.", "With spin–orbit coupling a gap in r²SCAN is usually too narrow, so it needn't be nearer the real one than the gap without."], "caution": "Some of these results are doubtful; see the notes after them.", "structure": {"cell": {"a": 6.655, "b": 7.613, "c": 16.687, "alpha": 103.15, "beta": 94.23, "gamma": 90.06}, "sites": [["Bi", "1a", 0, 0, 0], ["Bi", "1a", 0.0025, 0.4811, 0.9764], ["Bi", "1a", 0.132, 0.0336, 0.5845], ["Bi", "1a", 0.1297, 0.5413, 0.6197], ["Bi", "1a", 0.2998, 0.9045, 0.7992], ["Bi", "1a", 0.3573, 0.3889, 0.7959], ["Bi", "1a", 0.4681, 0.7556, 0.016], ["Bi", "1a", 0.4751, 0.2534, 0.0173], ["Bi", "1a", 0.6162, 0.8046, 0.616], ["Bi", "1a", 0.6292, 0.2927, 0.5884], ["Bi", "1a", 0.669, 0.0984, 0.2009], ["Bi", "1a", 0.7206, 0.5939, 0.1897], ["Bi", "1a", 0.9013, 0.7033, 0.4116], ["Bi", "1a", 0.9587, 0.2159, 0.4048], ["Ta", "1a", 0.1915, 0.8427, 0.188], ["Ta", "1a", 0.1952, 0.341, 0.1902], ["Ta", "1a", 0.418, 0.4611, 0.4167], ["Ta", "1a", 0.4237, 0.9566, 0.4119], ["Ta", "1a", 0.828, 0.6462, 0.7936], ["Ta", "1a", 0.8334, 0.1417, 0.7908], ["O", "1a", 0.1228, 0.579, 0.7598], ["O", "1a", 0.1276, 0.1781, 0.7781], ["O", "1a", 0.1179, 0.505, 0.434], ["O", "1a", 0.1239, 0.9272, 0.4443], ["O", "1a", 0.1348, 0.5978, 0.2007], ["O", "1a", 0.1625, 0.3143, 0.0606], ["O", "1a", 0.1655, 0.739, 0.0616], ["O", "1a", 0.2421, 0.0777, 0.1605], ["O", "1a", 0.2882, 0.8222, 0.6656], ["O", "1a", 0.303, 0.9275, 0.2993], ["O", "1a", 0.3086, 0.9812, 0.9652], ["O", "1a", 0.3179, 0.3677, 0.2978], ["O", "1a", 0.316, 0.4717, 0.9347], ["O", "1a", 0.333, 0.3243, 0.6473], ["O", "1a", 0.3575, 0.2192, 0.4375], ["O", "1a", 0.4568, 0.9779, 0.5372], ["O", "1a", 0.4601, 0.563, 0.5369], ["O", "1a", 0.4711, 0.6983, 0.3952], ["O", "1a", 0.4912, 0.3664, 0.156], ["O", "1a", 0.4913, 0.7872, 0.1577], ["O", "1a", 0.5472, 0.1005, 0.8026], ["O", "1a", 0.553, 0.7032, 0.8035], ["O", "1a", 0.6449, 0.0378, 0.0725], ["O", "1a", 0.6947, 0.0068, 0.4012], ["O", "1a", 0.6992, 0.4034, 0.4058], ["O", "1a", 0.7378, 0.5294, 0.0644], ["O", "1a", 0.7766, 0.5397, 0.6687], ["O", "1a", 0.7744, 0.1382, 0.6723], ["O", "1a", 0.798, 0.41, 0.8208], ["O", "1a", 0.8812, 0.7813, 0.5385], ["O", "1a", 0.8872, 0.8817, 0.764], ["O", "1a", 0.9038, 0.1604, 0.912], ["O", "1a", 0.9113, 0.8939, 0.197], ["O", "1a", 0.9153, 0.2987, 0.2016], ["O", "1a", 0.9311, 0.7474, 0.9066], ["O", "1a", 0.9693, 0.2572, 0.533]], "relaxed_in": "r²SCAN", "starting_structure": "a measured one from the Crystallography Open Database"}, "values": {"host_band_gap_eV": 3.66, "stable_charges": [1, 0, -1], "transition_levels": [{"charges": "+1/0", "above_valence_band_eV": 3.1, "below_conduction_band_eV": 0.56, "kind": "electron localised at the defect"}, {"charges": "0/-1", "above_valence_band_eV": null, "below_conduction_band_eV": null}], "formation_energy_with_fermi_level_at_valence_band_top_eV": {"+1": -1.95, "0": 1.15, "-1": 4.31}, "formation_energy_with_fermi_level_in_mid_gap_eV": -0.12, "growth_for_these_energies": {"favours_the_defect": "most", "chemical_potentials_from_elements_at_0_K_eV": {"F": -3.67, "O": -2.16}, "in_equilibrium_with": ["elemental Bi", "solid Bi₄Ta₂O₁₁ from the Materials Project", "solid BiOF from the Materials Project"]}, "unpaired_electrons": {"+1": 0, "0": 1, "-1": 0}, "capture_of_a_carrier": {"charge_before": 0, "captures": "hole", "zero_phonon_line_eV": 3.1, "relaxation_energy_eV": 1.25, "mean_phonon_energy_meV": 40, "huang_rhys_factor": 31.8, "classical_barrier_to_nonradiative_capture_eV": 0.68, "emission_peak_if_radiative_eV": 1.84, "emission_width_at_300_K_eV": 0.65}}, "ground_state": {"method": "r²SCAN", "program": "our DFT code", "energy_above_hull_meV_per_atom": 3, "magnetic_order": "none"}, "notes_on_the_results": {"notes": ["Charges from +1 to −1 were calculated, in a supercell of 112 atoms whose images lie 10.1 Å apart. There, at one mean-value k-point, away from Γ, VASP relaxed twelve defect structures with PBEsol, and then, with r²SCAN, the best at each charge that the defect held. A relaxation stops, often at its first step in the second functional, once it is predicted to gain under 4 meV more in the first or 8 meV in the second, and that gain is counted. One that runs out of steps may have up to 50 meV left. The size correction (after Kumagai and Oba) uses a static permittivity of 36 to 100 by axis. Of three sites it is on the one that is lowest at a charge of +1, by 0.09 and 0.65 eV in PBEsol. Its other charges were started only there, and on another site its levels may differ. Of the 36 sites that O has, only three were calculated.", "Aligned by the mean electrostatic potential, HSE06's valence-band top lies 0.47 eV below r²SCAN's, and its conduction-band bottom 0.21 eV above r²SCAN's, whose gap is 2.98 eV with the supercell's settings. These values leave out spin–orbit coupling, which narrows the ground state's gap by 0.33 eV. Unless it is said below, a deep level stays put while those edges move, so its depth changes by that edge's shift.", "At the level (+1/0) the electron is localised on a single Bi (one with 5 O neighbours). Its energy is taken from the orbital that it fills, in the distorted cell with that orbital empty, since r²SCAN would spread it out, and moves with the conduction-band bottom from r²SCAN to HSE06. The level (0/−1) isn't settled, since if the localised electron comes out too deep, it comes out too near the conduction band. The crossing (+1/−1) doesn't depend on that, and lies 3.13 eV above the valence-band top.", "At a charge of +1, it has 4 Bi at 2.39 to 2.65 Å and 2 O at 2.85 to 2.91 Å, where O had 4 Bi at 2.24 to 2.57 Å and 2 O at 2.83 to 2.89 Å. At a charge of −1, it has 3 Bi at 2.41 to 2.48 Å and 2 O at 2.60 to 2.73 Å, where O had 4 Bi at 2.24 to 2.57 Å (of which 1 Bi is now 3.40 Å away), and lies 1.4 Å off the site. At a charge of 0 the defect has the localised electron. 61% of its orbital is on one Bi, with 11% on one O nearby. The Bi's 5 bonds to O, of 2.10 to 2.60 Å, lengthen by between 0.00 and 0.47 Å.", "These energies put the crystal 3 meV per atom above its competing phases of other formulas, which is within the functional's error, so it is taken as level with them, which narrows the chemical potentials' range or fixes them.", "At a charge of 0 the defect can capture a hole from the valence-band top, which frees 3.10 eV. The atoms then move, by 4.1 amu^½ Å in mass-weighted distance, and give 1.25 eV to phonons, so the emission peaks at 1.84 eV. Of that relaxation, 0.18 eV is the correction for the cell's size, mostly for the ions' polarisation beyond it. The motion and its forces are only those within the cell. By the forces that set off that motion, the phonons' mean energy is 40 meV, and so the Huang–Rhys factor is 32. That makes the band 0.52 eV wide at half its height in the cold, and 0.65 eV at 300 K. The two states' parabolas cross 0.68 eV up, which is the classical barrier to capture without light. Any error in HSE06's gap passes into these energies. Stiff modes rule the phonons' mean energy, so the Huang–Rhys factor is a lower bound. The hole is taken from its band's edge, though by this method it first traps itself in this crystal, by 0.54 eV, which would lower the zero-phonon line by as much. In our tests in GaN, this method's emission peaks were 0.15 to 0.9 eV too low.", "By this method an electron also traps itself in the perfect crystal, by 0.36 eV, so no more than the rest of its depth binds it to the defect.", "These numbers aren't settled, and are only for information. Counted from the valence-band top, the runs put the level (0/−1) at 3.16 eV.", "F₂ and O₂ are taken as no richer than at 1000 K and 1 bar, and all else is at 0 K. With the Fermi level less than 1.95 eV above the valence-band top its energy is below zero, so it would form until it had pushed the Fermi level back.", "The charge 0 is stable by only 0.03 eV, which is within this method's error, so it may not be stable at all. Only the nearest neighbours are listed, so longer bonds may be left out. In such a compound of Bi and Ta, HSE06's gap may be too wide as well as too narrow, and the levels' depths err with it. The edges' error also passes into the formation energies of charged states, and of those with a shallow or localised carrier.", "The remaining notes are on the crystal's structure and ground state.", "The ground state's band edges weren't searched for again with spin–orbit coupling, so its gap with that may be too wide.", "Without spin–orbit coupling, a wide gap in r²SCAN of an oxide of Bi is typically within about 10% of the measured edge of absorption."]}, "run_times": {"this_property": ["Our DFT code, r²SCAN single point (56 atoms, 12 k-points): 28 s on 16 vCPUs (AMD EPYC).", "Our DFT code, HSE06 single point with band energies (56 atoms, 9 k-points, bands at 3 k-points): 6.4 min on 32 vCPUs (AMD EPYC).", "Our DFT code, r²SCAN single point with band energies (56 atoms, 32 k-points, bands at 4 k-points): 45 s on 16 vCPUs (AMD EPYC).", "Our DFT code, r²SCAN DFPT Γ-point phonons, permittivity and Born charges with their ground state (56 atoms, 12 k-points, further k-points of its own for the field's response): 12 min on 16 vCPUs (AMD EPYC).", "pydefect, finite-size charge corrections, 16 runs: 3 to 6 s each on 4 vCPUs (AMD EPYC), summing to 62 s.", "Its runs, timed or not, include those on the perfect crystal, and any on an element, but not those behind its hull of competing phases."]}}